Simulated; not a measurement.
{"film": "amorphous InGaZnO₄ (cooled at 270 K/ps)", "defect": "one added H", "method": "Plane-wave PAW DFT in VASP 6.6.1, with the potentials In_d, Ga_d_GW, Zn, O and H, at 450 eV, in a periodic amorphous cell of about 72 metal atoms, made self-consistent at the one k-point (¼, ¼, ¼). Each run begins with a rough one in PBEsol, which in a charged cell gives a BRMIX warning, as it starts from neutral atoms. Every run is a single point at a structure that r²SCAN relaxed in our DFT code, in a cell that a learned potential had quenched. A defect's structure is a minimum from a search about one site. It needn't be the lowest there, nor its charge the stable one. The cell has one defect for about 100 O, and a uniform background cancels any charge. Its O are matched to the perfect film's by the least movement, which also names any vacant site, and a distance from the defect is from the nearest of that site and its H. r²SCAN and LAK are meta-GGAs, and HSE06 is a screened hybrid. A hyperfine coupling, as ESR or ENDOR sees it, is between the cell's one unpaired electron and a nucleus, with the atoms at rest, scalar relativity and no spin–orbit coupling. It has an isotropic (Fermi contact) part and a dipolar one, and its principal values include both. The core's polarisation is included for O, and left out for the metals. The nuclear g-factors are 5.586 for ¹H, −0.758 for ¹⁷O, 1.231 for ¹¹⁵In, 1.344 for ⁶⁹Ga and 0.350 for ⁶⁷Zn, from PySCF's table. An atom's spin is that within its own sphere, so the atoms' spins add up to less than one, and H's small sphere holds only about 37% of a neutral H atom's. The spread is the share of the atoms over which the spin lies, by the participation ratio of their spins' sizes. The pattern's standard deviation is that in field of all the ESR lines together, resolved splittings included, from the couplings of all the cell's In, Ga and H, taken as those isotopes, over all directions, at a g of 2 and in a much greater field. It isn't one line's width, and where one nucleus gives most of it, ESR may see separate lines. In, Ga and Zn count as bonded to O within 2.65, 2.35 and 2.5 Å, and to H within 2.45, 2.2 and 2.25, and H to O within 1.3.", "film's_making": "The film is modelled by 8 cubic, periodic and stoichiometric cells of 168 atoms, with no surface and no hydrogen of their own. A learned potential cooled each from a melt, at 270 K/ps from 1,900 to 700 K, at no pressure. r²SCAN relaxed the cells to zero pressure, though a cube keeps a shear stress of about 1 GPa, and aged them: it put a vacancy (neutral, and +2) or a proton at each O, or a hydride beside each metal atom, relaxed, undid that and relaxed again, and kept any form that was over 0.04 eV lower with no O–O or metal–metal bond. A wider search can still find lower ones. A sputtered or ALD film isn't made so, and its structure may differ.", "known_errors": "Such a form is almost never the stable one, and many sites have none. Of about 2,100, 99% lay over the mean of the two neighbouring charges in HSE06, and a neutral H atom by 1.7 to 3.2 eV. In eight small radicals in r²SCAN, each element's largest principal values were on average within 3% of those of PySCF with all electrons. In another, whose spin lies in a p orbital of O, r²SCAN's isotropic part there was 50% too large, and HSE06's 4%. At a Zn with spin in its d shell, the core's term that is left out can exceed the isotropic coupling. In six defects' cells in r²SCAN, four k-points moved the largest isotropic coupling by at most 3%, though in three the gap closed, so a larger cell, which wasn't tried, might not hold the electron so. LAK's and HSE06's values are at r²SCAN's structure, and would differ at their own. No second code has repeated a film.", "lab_check": "Against the largest principal values at ten nuclei, of interstitial Zn in ZnSe, H in CaF₂, muonium in MgO and the radicals ZnH, GaO and InO, HSE06's median miss was 5%, with eight within 30%, which passes our bars of 15% and three quarters. r²SCAN's was 5%, and LAK's 6%. But the only Ga and In among them, in GaO and InO, were 46 and 68% too small in HSE06, 30 and 44% in r²SCAN, and 10 and 12% in LAK. We found no measured coupling of a vacancy, or in a film.", "series": "Hyperfine couplings: added H atoms in amorphous InGaZnO₄ (cooled at 270 K/ps)", "cell": {"name": "cell 1, site 88", "atoms_with_no_defect": "In24 Ga24 Zn24 O96", "side_Å": 13.06, "film's_density_g/cm³": 5.75}, "charge": "0", "hydrogen_is": "H on metal", "about_this_form": ["This form is a minimum in r²SCAN, but not in HSE06. Relaxing it in HSE06 in our DFT code led to another structure, with a move of 2.6 Å and a formation energy about 2.4 eV lower, whose highest electron lies in the conduction band. All values here, HSE06's included, are at r²SCAN's structure."], "electrons": "one fewer than O²⁻, OH⁻, H⁻ and H₂ need, as with a neutral H atom or a hole on O", "spin's_spread": {"r²SCAN": 0.033, "LAK": 0.035, "HSE06": 0.029}, "atom_with_the_most_spin_in_its_sphere": {"r²SCAN": "H 168", "LAK": "H 168", "HSE06": "H 168"}, "nuclei,_which_are_any_H_and_the_atoms_with_the_most_spin_or_contact_density": [{"nucleus": "¹H of atom 168", "neighbours_(and_how_many_O_each_metal_has)": "Zn at 1.70 Å (4 O); nearest O at 2.33 and 2.37 Å", "spin_in_s,_p_and_d": {"r²SCAN": "0.235 0.000 0.000", "LAK": "0.231 0.000 0.000", "HSE06": "0.258 0.000 0.000"}, "isotropic_coupling_MHz": {"HSE06": 980}, "principal_values_MHz": {"HSE06": [976, 981, 982]}}, {"nucleus": "¹⁷O of atom 89", "neighbours_(and_how_many_O_each_metal_has)": "Ga at 1.82 Å (4 O), Zn at 1.92 Å (4 O), In at 2.06 Å (6 O)", "from_the_defect_Å": 2.37, "in_the_perfect_film": "Ga at 1.80 Å (4 O), Zn at 1.89 Å (4 O), In at 2.06 Å (6 O)", "moved_from_there_Å": 0.05, "spin_in_s,_p_and_d": {"r²SCAN": "0.004 0.136 0.000", "LAK": "0.005 0.146 0.000", "HSE06": "0.005 0.134 0.000"}, "isotropic_coupling_MHz": {"HSE06": -28.7}, "principal_values_MHz": {"HSE06": [-2.5, -2.6, -81.2]}}, {"nucleus": "¹⁷O of atom 142", "neighbours_(and_how_many_O_each_metal_has)": "Zn at 1.98 Å (4 O), In at 2.04 Å (5 O), Zn at 2.10 Å (4 O), Zn at 2.11 Å (4 O)", "from_the_defect_Å": 2.33, "in_the_perfect_film": "Zn at 1.97 Å (4 O), In at 2.05 Å (5 O), Zn at 2.12 Å (4 O), Zn at 2.15 Å (4 O)", "moved_from_there_Å": 0.18, "spin_in_s,_p_and_d": {"r²SCAN": "0.006 0.119 0.000", "LAK": "0.006 0.127 0.000", "HSE06": "0.006 0.117 0.000"}, "isotropic_coupling_MHz": {"HSE06": -46.2}, "principal_values_MHz": {"HSE06": [-23.7, -24.0, -91.0]}}, {"nucleus": "⁶⁷Zn of atom 49", "neighbours": "O at 1.92, 1.92, 1.95 and 2.11 Å; H at 1.70 Å; nearest metal Ga at 2.74 Å", "from_the_defect_Å": 1.7, "in_the_perfect_film": "O at 1.89, 1.92, 1.93 and 2.12 Å; nearest metal Ga at 2.77 Å", "moved_from_there_Å": 0.24, "spin_in_s,_p_and_d": {"r²SCAN": "-0.011 0.000 0.086", "LAK": "-0.012 -0.004 0.094", "HSE06": "-0.009 0.004 0.073"}, "isotropic_coupling_MHz": {"HSE06": -43.0}, "principal_values_MHz": {"HSE06": [-27.4, -41.4, -60.2]}}, {"nucleus": "⁶⁷Zn of atom 67", "neighbours": "O at 1.92, 2.02, 2.02 and 2.10 Å; nearest metal Zn at 2.79 Å", "from_the_defect_Å": 4.15, "in_the_perfect_film": "O at 1.92, 2.00, 2.01 and 2.15 Å; nearest metal Zn at 2.76 Å", "moved_from_there_Å": 0.11, "spin_in_s,_p_and_d": {"r²SCAN": "-0.001 0.002 0.006", "LAK": "-0.001 0.002 0.007", "HSE06": "-0.001 0.002 0.004"}, "isotropic_coupling_MHz": {"HSE06": -3.8}, "principal_values_MHz": {"HSE06": [-2.0, -4.4, -4.9]}}, {"nucleus": "⁶⁹Ga of atom 30", "neighbours": "O at 1.82, 1.85, 1.86 and 1.91 Å; nearest metal In at 3.04 Å", "from_the_defect_Å": 2.4, "in_the_perfect_film": "O at 1.80, 1.85, 1.86 and 1.91 Å; nearest metal In at 3.03 Å", "moved_from_there_Å": 0.03, "spin_in_s,_p_and_d": {"r²SCAN": "-0.003 -0.003 0.002", "LAK": "-0.003 -0.003 0.002", "HSE06": "-0.003 -0.003 0.003"}, "isotropic_coupling_MHz": {"HSE06": -50.4}, "principal_values_MHz": {"HSE06": [-48.2, -51.1, -51.9]}}, {"nucleus": "¹¹⁵In of atom 13", "neighbours": "O at 2.04, 2.08, 2.09, 2.12 and 2.21 Å; nearest metal Zn at 2.92 Å", "from_the_defect_Å": 3.35, "in_the_perfect_film": "O at 2.05, 2.09, 2.10, 2.12 and 2.22 Å; nearest metal Zn at 2.92 Å", "moved_from_there_Å": 0.04, "spin_in_s,_p_and_d": {"r²SCAN": "-0.002 -0.001 0.001", "LAK": "-0.002 -0.002 0.001", "HSE06": "-0.002 -0.001 0.001"}, "isotropic_coupling_MHz": {"HSE06": -44.4}, "principal_values_MHz": {"HSE06": [-42.4, -44.8, -45.9]}}, {"nucleus": "¹¹⁵In of atom 18", "neighbours": "O at 2.06, 2.15, 2.19, 2.20, 2.21 and 2.37 Å; nearest metal Ga at 3.09 Å", "from_the_defect_Å": 3.48, "in_the_perfect_film": "O at 2.06, 2.15, 2.19, 2.20, 2.21 and 2.38 Å; nearest metal Ga at 3.11 Å", "moved_from_there_Å": 0.03, "spin_in_s,_p_and_d": {"r²SCAN": "-0.001 -0.001 0.001", "LAK": "-0.002 -0.002 0.001", "HSE06": "-0.001 -0.001 0.001"}, "isotropic_coupling_MHz": {"HSE06": -36.0}, "principal_values_MHz": {"HSE06": [-35.0, -36.4, -36.7]}}], "ESR_pattern's_standard_deviation_mT": {"whole": {"r²SCAN": 17.9, "LAK": 18.2, "HSE06": 18.9}, "without_the_nucleus_that_adds_most": {"r²SCAN": 7.6, "LAK": 9.0, "HSE06": 7.0}}, "run_times": ["r²SCAN single point with spin, and hyperfine couplings, in VASP (169 atoms): 1,383 s on 16 vCPUs (Intel Xeon).", "LAK single point with spin, and hyperfine couplings, in VASP (169 atoms): 2,836 s on 16 vCPUs (AMD EPYC).", "HSE06 single point with spin, and hyperfine couplings, in VASP (169 atoms): 3,856 s on 32 vCPUs (AMD EPYC)."]}